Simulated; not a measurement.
{"formula": "Ag3Sn2Ge3P6", "space_group": "I-43m", "property": "dielectric response", "method": {"name": "r²SCAN perturbation theory, at 0 K", "program": "dft", "known_error": "In our tests against measurements, in r²SCAN, electronic permittivities over 5, in transition metals' compounds, were typically 16% too high (12 crystals), and static ones from 20 to 40 were 16% off (20, mostly measured at room temperature)."}, "notes": ["In our tests on crystals that have gaps under 1.5 eV and no Pb or Bi, the electronic permittivity was up to 40% off.", "The indices and the reflectance, at normal incidence, hold well below the gap and above the vibrations, and the polarisability is by Clausius and Mossotti's relation.", "Tensors have x along a and y in the plane of a and b, and a Born tensor is that of the atom at its site's listed position, with a row for each direction of the field.", "The listed frequencies are harmonic, at Γ and transverse, with each degenerate set given once. Stability away from Γ wasn't calculated.", "The static permittivity is for a cell that keeps its shape, so it leaves out any part from a piezoelectric strain.", "The values leave out spin–orbit coupling."], "caution": "Some of these results are doubtful; see the notes after them.", "structure": {"cell": {"a": 10.541}, "sites": [["Ag", "12e", 0.1941, 0, 0], ["Sn", "8c", 0.2064, 0.2064, 0.2064], ["Ge", "12d", 0.25, 0.5, 0], ["P", "24g", 0.1253, 0.1253, 0.6341]], "relaxed_in": "r²SCAN", "starting_structure": "a measured one from the Crystallography Open Database"}, "values": {"static_permittivity": 23.8, "electronic_permittivity": 20.7, "ionic_permittivity": 3.04, "refractive_index": 4.55, "principal_refractive_indices": [4.551, 4.551, 4.551], "birefringence": 0.0, "reflectance_below_the_gap": 0.409, "electronic_polarisability_Å3_per_formula_unit": 60.7, "static_permittivity_tensor": [[23.8, 0, 0], [0, 23.8, 0], [0, 0, 23.8]], "electronic_permittivity_tensor": [[20.7, 0, 0], [0, 20.7, 0], [0, 0, 20.7]], "born_charges_e": [{"site": "Ag", "mean": 1.0, "tensor": [[1.26, 0, 0], [0, 0.87, 0.42], [0, 0.42, 0.87]]}, {"site": "Sn", "mean": 1.3, "tensor": [[1.3, 0.31, 0.31], [0.31, 1.3, 0.31], [0.31, 0.31, 1.3]]}, {"site": "Ge", "mean": 1.82, "tensor": [[0.7, 0, 0], [0, 2.38, -0.46], [0, 0.46, 2.38]]}, {"site": "P", "mean": -1.84, "tensor": [[-2.0, -0.27, -0.18], [-0.27, -2.0, -0.18], [0.02, 0.02, -1.52]]}], "infrared_active_frequencies_cm-1": [54, 92, 98, 109, 118, 165, 176, 284, 290, 349, 358, 374], "permittivity_that_each_adds": [1.21, 0.07, 0.27, 0.03, 0.07, 0.04, 0.02, 0.06, 0.47, 0.65, 0.03, 0.11], "other_optical_frequencies_cm-1": [46, 69, 74, 86, 89, 99, 102, 120, 138, 140, 151, 273, 293, 308, 316, 335, 341, 352, 353, 357, 370], "highest_polar_longitudinal_frequency_cm-1": 375}, "ground_state": {"method": "r²SCAN", "program": "dft", "energy_above_hull_meV_per_atom": 0, "magnetic_order": "none"}, "notes_on_the_results": {"notes": ["The k-mesh may be coarse for the vibrations. It wasn't refined further, since a small error in their forces would change the static permittivity by under 4%.", "The least direct gap is only 0.35 eV in r²SCAN, whose gaps are usually too narrow, so the electronic permittivity and the figures that grow with it may be too large. In our tests r²SCAN's ε∞ was 7% above measurement in GaAs, but 29% in Cu₂O, whose band edge has d states.", "Of the 3.04 that the ions add to the mean permittivity, 1.21 comes from the vibration at 54 cm⁻¹ (kinetic energy 50% Ag, 30% Sn and 10% Ge), 0.65 from that at 349 cm⁻¹ (64% P and 36% Ge) and 0.47 from that at 290 cm⁻¹ (84% P and 13% Sn). The polar vibrations' mean frequency, weighted by what each adds and taken over inverse squares, is 80 cm⁻¹.", "The lowest optical vibration's kinetic energy is 93% Ag, and the highest one's 78% P and 22% Ge.", "The remaining notes are on the crystal's structure and ground state.", "The ground state's band edges weren't searched for again with spin–orbit coupling, so its gap with that may be too wide.", "In r²SCAN, a gap as narrow as this crystal's is often half the real one, or less."]}, "run_times": {"this_property": ["r²SCAN DFPT Γ-point phonons, permittivity and Born charges with their ground state (28 atoms, 4×4×4 k-mesh, further k-points of its own for the field's response): 6.7 min on 16 vCPUs (AMD EPYC)."]}}